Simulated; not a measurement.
{"material": "ZrO2 with Y on 6.25% of the cation sites and compensating vacancies on 1.56% of the O sites, as a (001) film at 0% biaxial strain", "wanted": "its permittivity, stiffness and piezoelectric constants", "series": ["Fluorite oxides with 2 Y on cation sites and 1 anion vacancy, in a cell of 32 formula units, as a (001) film at 0% strain: the host changes", "ZrO2 with 2 X on cation sites and 1 anion vacancy, in a cell of 32 formula units, as a (001) film at 0% strain: the element X changes", "ZrO2 with 2n Y on cation sites and n anion vacancies, in a cell of 32 formula units, as a (001) film at 0% strain: the number n changes", "ZrO2 with 2 Y on cation sites and 1 anion vacancy, in a cell of 32 formula units, as a (001) film: the strain changes"], "method": "Plane-wave PAW DFT in our DFT code, at 0 K, in a neutral periodic cell of 32 formula units, Zr30Y2O63, with a smooth cutoff centred at 570 eV (510 in HSE06). Structures were searched with the learned potential PET-MAD, and relaxed on the forces of r²SCAN+rVV10. The cations are in one fixed quasi-random arrangement. Vacancies and guest anions are on the lowest sites that a search of each stress-free phase found. The search for the tetragonal phase leans against forms in which Hf and Zr lose their eighth bond, so such a form can lie lower. The film is a bulk cell with no surfaces, whose plane is held at this strain from the same composition's stress-free polar phase (positive is tensile). It can stretch and shear out of that plane. The other phases are clamped to that plane, each in the lowest of the orientations that fit it best. One that wasn't found may last in an orientation that fits less well. Values in r²SCAN, PBEsol and LDA are each relaxed again in that functional, on its own lattice. Gaps are between the last filled and the first empty level on four k-points that include Γ, after a search for lower electronic states, and HSE06's are on the r²SCAN+rVV10 structures. Optical permittivities and Born charges are by perturbation theory, on k-points that our DFT code refines. The ions' harmonic response, the stiffness and the Berry phases are by finite differences on the k-point (¼, ¼, ¼).", "definitions": "Permittivities are relative and at fixed strain, stiffnesses are at fixed field, and piezoelectric constants are the proper ones. All are those of one domain, with no part from moving walls, hopping defects or a change of phase. Axes 1, 2 and 3 are x, y and z, which lie along or near each cell's a, b and c. In the polar phase a is the long axis, and c points along the polarisation as counted from the fluorite structure. The tetragonal phase has a cell like the fluorite's, and its fourfold axis is that of its largest shift, which is usually a. d33f is along the normal of the film, with the plane across it clamped. A mean is a third of the trace. Stiffnesses are the slopes of the stress in the strained state, and C13 is that of σ3. The effective polar frequency is that at which one vibration with all the Born charges' strength would give the ions' part of the permittivity. The shifts are means along axis 3, for a field or a strain along it, and linearity is tested only there. Coordinations are Hoppe's effective ones.", "known_errors": ["Mean errors of r²SCAN+rVV10 against measurements at room temperature, with marks that were set beforehand: monoclinic and polar fluorites' static permittivity, 17% on 4 values (mark 25%); bulk yttria-stabilised zirconia's static permittivity, 21% on 4 values (mark 20%) and 44% on 1 change with doping, which misses; doped tetragonal and cubic films' static permittivity, 41% on 6 values (mark 25%), which misses; yttria-stabilised zirconia's optical permittivity, 9% on 1 value (mark 10%).", "For HfO2 and its alloys alone, the sizes were off by these amounts: static permittivity −31 to +145% (8 values).", "For ZrO2 and its alloys alone, the sizes were off by these amounts: static permittivity −11 to +27% (6 values); optical permittivity +9% (1 value).", "Laboratories differ by up to about half on these permittivities. Stiffnesses, piezoelectric constants, strained films and uncompensated vacancies weren't checked against measurements.", "Against denser k-meshes, in one or two doped cells, the semilocal permittivities, stiffnesses and e33 moved by 0.2% at most, and the shears' e by under 2%, but the one k-point splits tetragonal HfO2's two equal principal values by up to 6%.", "In 16 polar cells VASP, along our DFT code's patterns of shifts, differed on average by 2.9% in the ions' part of ε33, 3.7% in e33 and 0.6% in C33.", "In 3 doped hafnias, the standard deviation between two or three quasi-random arrangements was 0 to 2% in the monoclinic phase's mean static permittivity, 1 to 5% in the polar one's, 18 to 39% in the tetragonal one's and 7 to 43% in e33.", "In 5 doped zirconias, the standard deviation between two or three quasi-random arrangements was 0 to 1% in the monoclinic phase's mean static permittivity, 1 to 10% in the polar one's, 2 to 7% in the tetragonal one's and 3 to 32% in e33."], "phases": {"polar orthorhombic (Pca2₁)": {"mean_static_permittivity": {"r²SCAN+rVV10": 25.2, "r²SCAN": 26.0, "PBEsol": 26.5, "LDA": 25.0}, "static_permittivity_normal_to_the_film": {"r²SCAN+rVV10": 28.2, "r²SCAN": 28.9, "PBEsol": 28.9, "LDA": 27.6}, "static_permittivity_11_22_33": {"r²SCAN+rVV10": [21.2, 26.3, 28.2], "r²SCAN": [21.7, 27.4, 28.9], "PBEsol": [22.4, 28.2, 28.9], "LDA": [21.0, 26.3, 27.6]}, "mean_optical_permittivity": {"r²SCAN+rVV10": 4.97, "r²SCAN": 4.94, "PBEsol": 5.42, "LDA": 5.4}, "e33_C_per_m2": {"r²SCAN+rVV10": -1.51, "r²SCAN": -1.3, "PBEsol": -1.39, "LDA": -1.63}, "e31_C_per_m2": {"r²SCAN+rVV10": -1.26, "r²SCAN": -1.51, "PBEsol": -1.14, "LDA": -0.71}, "e32_C_per_m2": {"r²SCAN+rVV10": -1.77, "r²SCAN": -1.73, "PBEsol": -1.64, "LDA": -1.6}, "e15_C_per_m2": {"r²SCAN+rVV10": -0.18, "r²SCAN": -0.23, "PBEsol": -0.18, "LDA": -0.09}, "e24_C_per_m2": {"r²SCAN+rVV10": 0.71, "r²SCAN": 0.71, "PBEsol": 0.75, "LDA": 0.77}, "d33f_pm_per_V": {"r²SCAN+rVV10": -4.1, "r²SCAN": -3.5, "PBEsol": -3.89, "LDA": -4.4}, "C11_C22_C33_GPa": {"r²SCAN+rVV10": [357, 374, 369], "r²SCAN": [337, 373, 373], "PBEsol": [347, 363, 358], "LDA": [380, 382, 371]}, "C23_C13_C12_GPa": {"r²SCAN+rVV10": [125, 112, 145], "r²SCAN": [125, 104, 134], "PBEsol": [125, 113, 143], "LDA": [133, 131, 163]}, "C44_C55_C66_GPa": {"r²SCAN+rVV10": [82, 77, 111], "r²SCAN": [80, 72, 106], "PBEsol": [76, 73, 106], "LDA": [80, 80, 114]}, "gap_eV": {"r²SCAN+rVV10": 3.73, "r²SCAN": 3.8, "PBEsol": 3.34, "LDA": 3.31, "HSE06": 4.84}, "lattice_constants_A": {"r²SCAN+rVV10": [5.281, 5.076, 5.112], "r²SCAN": [5.296, 5.088, 5.126], "PBEsol": [5.265, 5.066, 5.099], "LDA": [5.22, 5.032, 5.06]}, "what_explains_them_in_r²SCAN+rVV10": {"angles_deg": [89.7, 90.0, 90.0], "volume_per_cation_site_A3": 34.26, "density_g_per_cm3": 5.942, "by_element": {"Y": {"coordination": 6.4, "bond_A": 2.261, "bader_charge_e": 2.24, "mean_born_charge_e": 3.99, "shift_against_O_pm_per_MV_per_cm": 1.24, "shift_against_O_pm_per_percent_of_strain": -1.77}, "Zr": {"coordination": 6.6, "bond_A": 2.144, "bader_charge_e": 2.69, "mean_born_charge_e": 5.34, "shift_against_O_pm_per_MV_per_cm": 0.97, "shift_against_O_pm_per_percent_of_strain": -1.11}, "O": {"coordination": 3.4, "bond_A": 2.148, "bader_charge_e": -1.35, "mean_born_charge_e": -2.67}}, "mean_stress_in_the_plane_GPa": 0.0, "anions'_mean_polar_shift_A": 0.269, "vacancies'_and_guest_anions'_sites": [{"what": "anion vacancy", "bonded_sites": ["Y", "Zr", "Zr"], "nearest_dopant_A": 2.0}], "effective_polar_frequency_per_cm": 298, "ions'_part_of_the_permittivity_33": {"linear": 23.3, "between fields of ±1 MV/cm": 23.3}, "with_the_ions_clamped": {"e33_C_per_m2": 0.61, "C33_GPa": 416}, "ions'_part_of_e33_C_per_m2": {"linear": -2.12, "between strains of ±0.5%": -2.12}}}, "tetragonal (P4₂/nmc)": {"orientation": "It has its fourfold axis in the film's plane.", "mean_static_permittivity": {"r²SCAN+rVV10": 45.6, "r²SCAN": 52.5, "PBEsol": 49.4, "LDA": 40.6}, "static_permittivity_normal_to_the_film": {"r²SCAN+rVV10": 59.4, "r²SCAN": 70.3, "PBEsol": 64.3, "LDA": 50.2}, "static_permittivity's_principal_values": {"r²SCAN+rVV10": [20.0, 53.8, 63.1], "r²SCAN": [19.9, 61.2, 76.3], "PBEsol": [21.4, 58.2, 68.6], "LDA": [21.7, 47.0, 53.1]}, "mean_optical_permittivity": {"r²SCAN+rVV10": 5.0, "r²SCAN": 4.97, "PBEsol": 5.46, "LDA": 5.46}, "gap_eV": {"r²SCAN+rVV10": 4.5, "r²SCAN": 4.52, "PBEsol": 4.03, "LDA": 4.01, "HSE06": 5.6}, "lattice_constants_A": {"r²SCAN+rVV10": [5.281, 5.076, 5.093], "r²SCAN": [5.296, 5.088, 5.107], "PBEsol": [5.265, 5.066, 5.079], "LDA": [5.22, 5.032, 5.035]}, "share_of_Hf_and_Zr_with_eight_bonds_of_those_that_vacancies_allow": {"r²SCAN+rVV10": 0.99, "r²SCAN": 0.95, "PBEsol": 0.99, "LDA": 0.99}, "what_explains_them_in_r²SCAN+rVV10": {"angles_deg": [90.4, 89.9, 90.0], "volume_per_cation_site_A3": 34.13, "density_g_per_cm3": 5.964, "by_element": {"Y": {"coordination": 7.5, "bond_A": 2.317, "bader_charge_e": 2.26, "mean_born_charge_e": 3.99, "shift_against_O_pm_per_MV_per_cm": 1.85}, "Zr": {"coordination": 6.4, "bond_A": 2.15, "bader_charge_e": 2.69, "mean_born_charge_e": 5.39, "shift_against_O_pm_per_MV_per_cm": 2.27}, "O": {"coordination": 3.3, "bond_A": 2.158, "bader_charge_e": -1.35, "mean_born_charge_e": -2.69}}, "mean_stress_in_the_plane_GPa": 2.1, "anions'_mean_tetragonal_shift_along_a_b_c_A": [0.26, 0.0, 0.04], "vacancies'_and_guest_anions'_sites": [{"what": "anion vacancy", "bonded_sites": ["Zr", "Zr", "Zr", "Zr"], "nearest_dopant_A": 4.1}], "effective_polar_frequency_per_cm": 211, "ions'_part_of_the_permittivity_33": {"linear": 54.3, "between fields of ±1 MV/cm": 54.5}}}, "monoclinic (P2₁/c)": {"orientation": "It has its long axis (when stress-free) along the film's normal and its twofold axis in the film's plane.", "mean_static_permittivity": {"r²SCAN+rVV10": 19.3, "r²SCAN": 19.7, "PBEsol": 20.1, "LDA": 18.9}, "static_permittivity_normal_to_the_film": {"r²SCAN+rVV10": 16.4, "r²SCAN": 16.9, "PBEsol": 17.1, "LDA": 16.1}, "static_permittivity's_principal_values": {"r²SCAN+rVV10": [16.2, 20.5, 21.2], "r²SCAN": [16.6, 21.0, 21.6], "PBEsol": [16.8, 21.3, 22.2], "LDA": [15.9, 19.9, 21.0]}, "mean_optical_permittivity": {"r²SCAN+rVV10": 4.81, "r²SCAN": 4.78, "PBEsol": 5.22, "LDA": 5.21}, "gap_eV": {"r²SCAN+rVV10": 4.07, "r²SCAN": 4.13, "PBEsol": 3.64, "LDA": 3.59, "HSE06": 5.18}, "lattice_constants_A": {"r²SCAN+rVV10": [5.281, 5.076, 5.31], "r²SCAN": [5.296, 5.088, 5.341], "PBEsol": [5.265, 5.066, 5.313], "LDA": [5.22, 5.032, 5.266]}, "what_explains_them_in_r²SCAN+rVV10": {"angles_deg": [98.5, 90.1, 90.0], "volume_per_cation_site_A3": 35.2, "density_g_per_cm3": 5.783, "by_element": {"Y": {"coordination": 6.8, "bond_A": 2.267, "bader_charge_e": 2.24, "mean_born_charge_e": 3.93, "shift_against_O_pm_per_MV_per_cm": 0.47}, "Zr": {"coordination": 6.6, "bond_A": 2.137, "bader_charge_e": 2.68, "mean_born_charge_e": 5.26, "shift_against_O_pm_per_MV_per_cm": 0.48}, "O": {"coordination": 3.4, "bond_A": 2.142, "bader_charge_e": -1.35, "mean_born_charge_e": -2.63}}, "mean_stress_in_the_plane_GPa": -1.2, "vacancies'_and_guest_anions'_sites": [{"what": "anion vacancy", "bonded_sites": ["Zr", "Zr", "Zr"], "nearest_dopant_A": 3.5}], "effective_polar_frequency_per_cm": 348, "ions'_part_of_the_permittivity_33": {"linear": 11.8, "between fields of ±1 MV/cm": 11.8}}}}, "r²SCAN+rVV10_structure_of_the_polar_phase": {"cell_A": [[10.561, 0.0, 0.0], [0.0, 10.153, 0.0], [0.007, 0.052, 10.224]], "fractional_positions": {"Y": "0.9882 0.9954 0.9965; 0.7653 0.4859 0.7410", "Zr": "0.9851 0.9909 0.5018; 0.0169 0.7556 0.7502; 0.0179 0.7582 0.2498; 0.9844 0.4914 0.9995; 0.9859 0.4912 0.4969; 0.0149 0.2582 0.7506; 0.0166 0.2599 0.2501; 0.7644 0.9876 0.7471; 0.7676 0.9947 0.2542; 0.7411 0.7682 0.0179; 0.7362 0.7592 0.4981; 0.7657 0.4916 0.2502; 0.7351 0.2580 0.0016; 0.7350 0.2547 0.4974; 0.4849 0.9925 0.9971; 0.4840 0.9944 0.4966; 0.4978 0.7631 0.7411; 0.5136 0.7584 0.2487; 0.4865 0.4902 0.0039; 0.4878 0.4880 0.5039; 0.5154 0.2557 0.7517; 0.5152 0.2586 0.2501; 0.2595 0.9932 0.7501; 0.2651 0.9922 0.2480; 0.2352 0.7567 0.9999; 0.2331 0.7579 0.4983; 0.2670 0.4885 0.7509; 0.2671 0.4915 0.2525; 0.2332 0.2613 0.0044; 0.2342 0.2572 0.5001", "O": "0.8574 0.8493 0.8731; 0.8839 0.8519 0.6251; 0.8675 0.8567 0.3772; 0.8797 0.8528 0.1326; 0.9288 0.5958 0.8247; 0.8245 0.5929 0.5561; 0.9359 0.5885 0.3136; 0.8132 0.5894 0.0642; 0.8717 0.3458 0.8772; 0.8862 0.3525 0.6204; 0.8648 0.3566 0.3737; 0.8847 0.3604 0.1262; 0.9291 0.0873 0.8018; 0.8124 0.0836 0.5644; 0.9337 0.0924 0.3232; 0.8129 0.0960 0.0797; 0.6144 0.8602 0.8737; 0.6294 0.8893 0.6240; 0.6140 0.8911 0.3748; 0.6334 0.9001 0.1264; 0.5852 0.6435 0.5986; 0.6835 0.6608 0.3204; 0.5728 0.6576 0.0714; 0.6138 0.3905 0.8763; 0.6299 0.3799 0.6192; 0.6164 0.3947 0.3733; 0.6347 0.3922 0.1258; 0.6777 0.1476 0.8283; 0.5669 0.1529 0.5737; 0.6798 0.1587 0.3226; 0.5626 0.1601 0.0707; 0.3611 0.8577 0.8714; 0.3799 0.8592 0.6191; 0.3640 0.8561 0.3709; 0.3883 0.8569 0.1205; 0.4456 0.5923 0.8274; 0.3283 0.5979 0.5791; 0.4351 0.5934 0.3284; 0.3217 0.5929 0.0762; 0.3664 0.3565 0.8755; 0.3848 0.3558 0.6259; 0.3677 0.3574 0.3773; 0.3833 0.3563 0.1272; 0.4324 0.0858 0.8177; 0.3161 0.0918 0.5713; 0.4328 0.0914 0.3205; 0.3182 0.0894 0.0681; 0.1188 0.8851 0.8685; 0.1338 0.8929 0.6216; 0.1152 0.8934 0.3744; 0.1408 0.8874 0.1272; 0.1866 0.6532 0.8220; 0.0720 0.6556 0.5725; 0.1833 0.6568 0.3241; 0.0661 0.6604 0.0690; 0.1174 0.3939 0.8755; 0.1369 0.3934 0.6257; 0.1175 0.3928 0.3749; 0.1360 0.4016 0.1263; 0.1790 0.1559 0.8274; 0.0675 0.1590 0.5699; 0.1850 0.1591 0.3217; 0.0721 0.1705 0.0782"}}, "run_times": ["one phase's search with PET-MAD, and its r²SCAN+rVV10 relaxations in our DFT code, 3 runs (95 atoms): 616 to 722 s each on 4 vCPUs (AMD EPYC).", "one phase's search with PET-MAD, and its r²SCAN+rVV10 relaxations in our DFT code, 3 runs (95 atoms): 904 to 1,061 s each on 8 vCPUs (AMD EPYC).", "one phase's r²SCAN+rVV10 relaxations in our DFT code as a clamped film, with starts and steps from PET-MAD, 3 runs (95 atoms): 202 to 345 s each on 8 vCPUs (AMD EPYC).", "r²SCAN+rVV10 relaxations and responses to fields and strains, for 3 phases, in our DFT code (95 atoms): 2,858 s on 16 vCPUs (AMD EPYC).", "the phases relaxed again in r²SCAN, in our DFT code, with steps from PET-MAD (95 atoms): 222 s on 8 vCPUs (AMD EPYC).", "r²SCAN relaxations and responses to fields and strains, for 3 phases, in our DFT code (95 atoms): 1,863 s on 16 vCPUs (AMD EPYC).", "the phases relaxed again in PBEsol, in our DFT code, with steps from PET-MAD (95 atoms): 159 s on 8 vCPUs (AMD EPYC).", "PBEsol relaxations and responses to fields and strains, for 3 phases, in our DFT code (95 atoms): 1,098 s on 16 vCPUs (AMD EPYC).", "the phases relaxed again in LDA, in our DFT code, with steps from PET-MAD (95 atoms): 210 s on 8 vCPUs (Intel Xeon).", "LDA relaxations and responses to fields and strains, for 3 phases, in our DFT code (95 atoms): 947 s on 16 vCPUs (AMD EPYC).", "HSE06 single points in our DFT code, with a search for lower electronic states (95 atoms): 21 s on one H200."]}